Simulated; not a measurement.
{"formula": "K2TcCl6", "space_group": "Fm-3m", "property": "effective masses", "method": {"name": "r²SCAN+rVV10 without spin–orbit coupling or phonons, as the bare bands' conductivity masses, averaged over each edge's carriers at 300 K", "program": "The DFT code and BoltzTraP2 26.3.1", "known_error": "We have no test on magnets, whose masses depend strongly on the functional."}, "notes": ["The distance to the next band is the least at one k-point, among the states within 0.1 eV of the edge.", "The masses are averaged over magnetic domains.", "The moments are held in their order, which a real crystal may have lost at 300 K. Another order, even of nearly the same energy, can halve or double a heavy mass.", "The remaining notes are on the crystal's structure and ground state.", "Without a U, the gap in r²SCAN+rVV10 of a compound with moments on an open d shell can be several times too narrow.", "r²SCAN+rVV10 can choose the wrong magnetic order, or give one to a crystal that really has none."], "values": {"electron_mass_mₑ": 2.0, "electron_density_of_states_mass_mₑ": 3.0, "effective_density_of_conduction_states_at_300_K_per_cm3": 1.3e+20, "distance_to_the_next_conduction_band_of_its_spin_eV": 0.14, "hole_mass_mₑ": 2.2, "hole_density_of_states_mass_mₑ": 3.4, "effective_density_of_valence_states_at_300_K_per_cm3": 1.6e+20, "distance_to_the_next_valence_band_of_its_spin_eV": 0.17}, "structure": {"cell": {"a": 9.712}, "sites": [["K", "8c", 0.25, 0.25, 0.25], ["Tc", "4a", 0, 0, 0], ["Cl", "24e", 0.2426, 0, 0]], "relaxed_in": "r²SCAN+rVV10", "starting_structure": "a calculated one from the Materials Project"}, "ground_state": {"method": "r²SCAN+rVV10", "program": "dft", "energy_above_hull_meV_per_atom": 0, "magnetic_order": "antiferromagnetic"}, "notes_on_the_results": {"notes": ["The magnetic cell is twice as large as the crystal's primitive cell. That folds the bands, so the next band can be the same one, brought from another wavevector."]}, "run_times": {"this_property": ["r²SCAN+rVV10 single point with band energies, 6 runs (18 atoms, 108 k-points, spin-polarised): from 9 s (bands at 1 k-point) to 59 s (bands at 320 k-points) on 16 vCPUs (AMD EPYC), summing to 3.2 min.", "BoltzTraP2, band interpolation and Boltzmann transport (18 atoms, 12 bands, 209 irreducible k-points): 5 s on 4 vCPUs (AMD EPYC).", "Together these used 52 vCPU-minutes."]}}